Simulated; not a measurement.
{"formula": "LaN", "space_group": "Fm-3m", "property": "the elastic constants, and the bulk, shear and Young's moduli, in a hybrid", "method": {"name": "small strains in a hybrid, starting from the crystal as relaxed in r²SCANh", "program": "dft", "run_in": "r²SCANh", "as_run": ["The DFT code strained the relaxed crystal in r²SCANh. Its stresses aren't corrected for its coarse k-mesh, since r²SCAN's gap is so narrow that a strain may close it."], "in_general": "The crystal is strained slightly along each independent direction, in the hybrid that relaxed it and its own magnetic order. Each cell's atoms are relaxed on a coarse k-mesh, and r²SCAN's change of stress on a fine one corrects for that, except in a magnetic or correlated insulator, or where a strain nearly closes r²SCAN's gap. The moduli are Hill's means at 0 K. The DFT code relaxes the crystal and each strained cell's atoms, and gives the stresses. Our own scripts combine them and fit the constants."}, "caution": "Some of these results are doubtful; see the notes after them.", "values": {"bulk_modulus_in_GPa": 135, "shear_modulus_in_GPa": 75, "Young's_modulus_in_GPa": 190}, "structure": {"cell": {"a": 5.3}, "sites": [["La", "4a", 0, 0, 0], ["N", "4b", 0.5, 0.5, 0.5]], "relaxed_in": "r²SCANh", "starting_structure": "a measured one from the Crystallography Open Database"}, "notes_on_the_results": {"notes": ["The DFT code strained the relaxed crystal in r²SCANh. Its stresses aren't corrected for its coarse k-mesh, since r²SCAN's gap is so narrow that a strain may close it.", "Elastic constants in GPa (atoms relaxed under strains of about 1%): C₁₁ = 229, C₁₂ = 88.3, C₄₄ = 78.3.", "A polycrystal, by Hill's mean: bulk modulus 135 GPa, shear modulus 74.9 GPa, Young's modulus 190 GPa, Poisson's ratio 0.27."]}, "run_times": {"this_calculation": ["r²SCANh relaxation in a fixed cell for the elastic constants, 3 runs (2 atoms, 6×6×6 k-mesh, 1 step): 9 to 16 s each on 16 vCPUs, summing to 40 s."]}}